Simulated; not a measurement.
{"series": "Ions by the loss of X from HfX4, in the gas", "what_changes": "the ligand X", "about": "These values are gathered from the members' own records, and the series may have further members that aren't given here. A pair of members is compared in the methods that have both. The methods disagree on it if two put it in opposite orders, each by more than any stated margin, and it's otherwise too close to tell if one is within that margin. Signs are counted likewise. A percentage is null where the mean size is within the margin. Agreement between methods doesn't show that they're right.", "quantities": [{"quantity": "the threshold at 0 K of dissociative attachment, with the electron on what is lost, in eV", "methods_and_checks": ["A threshold is the least energy that an electron has to bring for the parts at rest, with no barrier or resonance calculated, and a negative one means that the step gives out energy. Single points in PySCF, in a triple-zeta basis with diffuse functions (quadruple zeta for CCSD(T)), on ωB97X-D3(BJ) structures, with a shared spin–orbit shift and, unless the value is vertical, zero-point energy. A member may never have been made. Each ion has the lowest form that any start reached. Other isomers weren't searched for, and may lie lower. Thresholds of attachment aren't checked against measurements."], "members": [{"member": "e⁻ + HfH4 → HfH3 + H⁻ (X = H)", "ωB97M-V": 2.63, "PBE0-D3(BJ)": 2.65, "r²SCAN-D4": 2.59, "B2GP-PLYP-D3(BJ)": 2.8, "CCSD(T)": 2.66}, {"member": "e⁻ + HfMe4 → HfMe3 + CH3⁻ (X = Me)", "ωB97M-V": 3.53, "PBE0-D3(BJ)": 3.5, "r²SCAN-D4": 3.44, "B2GP-PLYP-D3(BJ)": 3.55, "CCSD(T)": 3.45}, {"member": "e⁻ + Hf(vinyl)4 → Hf(vinyl)3 + C2H3⁻ (X = vinyl, vinyl)", "note": "Hf(vinyl)3 has 3 further Hf–C contacts at a bonding distance (2.53, 2.55, 2.59 Å) and 3 further Hf–H contacts at a bonding distance (2.25, 2.28, 2.34 Å).", "ωB97M-V": 3.04, "PBE0-D3(BJ)": 3.05, "r²SCAN-D4": 3.0, "B2GP-PLYP-D3(BJ)": 3.2, "CCSD(T)": 3.04}, {"member": "e⁻ + Hf(SiH3)4 → Hf(SiH3)3 + SiH3⁻ (X = SiH3, silyl)", "ωB97M-V": 1.16, "PBE0-D3(BJ)": 1.24, "r²SCAN-D4": 1.21, "B2GP-PLYP-D3(BJ)": 1.34, "CCSD(T)": 1.25}, {"member": "e⁻ + HfF4 → HfF3 + F⁻ (X = F)", "ωB97M-V": 3.6, "PBE0-D3(BJ)": 3.54, "r²SCAN-D4": 3.62, "B2GP-PLYP-D3(BJ)": 3.56, "CCSD(T)": 3.61}, {"member": "e⁻ + HfCl4 → HfCl3 + Cl⁻ (X = Cl)", "ωB97M-V": 1.64, "PBE0-D3(BJ)": 1.66, "r²SCAN-D4": 1.67, "B2GP-PLYP-D3(BJ)": 1.74, "CCSD(T)": 1.67}, {"member": "e⁻ + HfBr4 → HfBr3 + Br⁻ (X = Br)", "ωB97M-V": 1.2, "PBE0-D3(BJ)": 1.25, "r²SCAN-D4": 1.24, "B2GP-PLYP-D3(BJ)": 1.39, "CCSD(T)": 1.24}, {"member": "e⁻ + HfI4 → HfI3 + I⁻ (X = I)", "ωB97M-V": 0.65, "PBE0-D3(BJ)": 0.76, "r²SCAN-D4": 0.69, "B2GP-PLYP-D3(BJ)": 0.99, "CCSD(T)": 0.72}, {"member": "e⁻ + Hf(NCO)4 → Hf(NCO)3 + NCO⁻ (X = NCO, isocyanato)", "ωB97M-V": 2.05, "PBE0-D3(BJ)": 2.08, "r²SCAN-D4": 2.1, "B2GP-PLYP-D3(BJ)": 2.13}, {"member": "e⁻ + Hf(NH2)4 → Hf(NH2)3 + NH2⁻ (X = NH2, amido)", "ωB97M-V": 3.95, "PBE0-D3(BJ)": 3.87, "r²SCAN-D4": 3.81, "B2GP-PLYP-D3(BJ)": 3.95, "CCSD(T)": 3.82}, {"member": "e⁻ + Hf(NHMe)4 → Hf(NHMe)3 + NHMe⁻ (X = NHMe, methylamido)", "ωB97M-V": 3.93, "PBE0-D3(BJ)": 3.82, "r²SCAN-D4": 3.76, "B2GP-PLYP-D3(BJ)": 3.96}, {"member": "e⁻ + Hf(NMe2)4 → Hf(NMe2)3 + NMe2⁻ (X = NMe2, dimethylamido)", "ωB97M-V": 3.69, "PBE0-D3(BJ)": 3.55, "r²SCAN-D4": 3.44, "B2GP-PLYP-D3(BJ)": 3.73}, {"member": "e⁻ + Hf(NEtMe)4 → Hf(NEtMe)3 + NEtMe⁻ (X = NEtMe, ethylmethylamido)", "ωB97M-V": 3.6, "PBE0-D3(BJ)": 3.44, "r²SCAN-D4": 3.31, "B2GP-PLYP-D3(BJ)": 3.64}, {"member": "e⁻ + Hf(NEt2)4 → Hf(NEt2)3 + NEt2⁻ (X = NEt2, diethylamido)", "ωB97M-V": 3.52, "PBE0-D3(BJ)": 3.34, "r²SCAN-D4": 3.18, "B2GP-PLYP-D3(BJ)": 3.53}, {"member": "e⁻ + Hf(OH)4 → Hf(OH)3 + OH⁻ (X = OH, hydroxo)", "ωB97M-V": 3.96, "PBE0-D3(BJ)": 3.89, "r²SCAN-D4": 3.89, "B2GP-PLYP-D3(BJ)": 3.92, "CCSD(T)": 3.87}, {"member": "e⁻ + Hf(OMe)4 → Hf(OMe)3 + OCH3⁻ (X = OMe, methoxo)", "ωB97M-V": 3.62, "PBE0-D3(BJ)": 3.5, "r²SCAN-D4": 3.46, "B2GP-PLYP-D3(BJ)": 3.66, "CCSD(T)": 3.62}, {"member": "e⁻ + Hf(OEt)4 → Hf(OEt)3 + OEt⁻ (X = OEt, ethoxo)", "ωB97M-V": 3.52, "PBE0-D3(BJ)": 3.4, "r²SCAN-D4": 3.33, "B2GP-PLYP-D3(BJ)": 3.55}, {"member": "e⁻ + Hf(OiPr)4 → Hf(OiPr)3 + OiPr⁻ (X = OiPr, isopropoxo)", "ωB97M-V": 3.49, "PBE0-D3(BJ)": 3.38, "r²SCAN-D4": 3.29, "B2GP-PLYP-D3(BJ)": 3.52}, {"member": "e⁻ + Hf(OtBu)4 → Hf(OtBu)3 + OtBu⁻ (X = OtBu, tert-butoxo)", "ωB97M-V": 3.52, "PBE0-D3(BJ)": 3.41, "r²SCAN-D4": 3.3, "B2GP-PLYP-D3(BJ)": 3.55}, {"member": "e⁻ + Hf(SH)4 → Hf(SH)3 + SH⁻ (X = SH, sulfanyl)", "ωB97M-V": 1.86, "PBE0-D3(BJ)": 1.92, "r²SCAN-D4": 1.88, "B2GP-PLYP-D3(BJ)": 2.04, "CCSD(T)": 1.87}, {"member": "e⁻ + Hf(SMe)4 → Hf(SMe)3 + SMe⁻ (X = SMe, methanethiolato)", "ωB97M-V": 2.2, "PBE0-D3(BJ)": 2.25, "r²SCAN-D4": 2.19, "B2GP-PLYP-D3(BJ)": 2.41}], "agreement": {"margin": 0.05, "all methods": {"on_each_member's_sign": {"agree": 21, "disagree": 0}, "on_each_pair's_order": {"agree": 180, "disagree": 4, "too_close_to_tell": 26}}, "PBE0-D3(BJ) against ωB97M-V": {"on_each_member's_sign": {"agree": 21, "disagree": 0}, "on_each_pair's_order": {"agree": 185, "disagree": 1, "too_close_to_tell": 24}, "mean_difference": -0.041, "mean_absolute_difference_as_percent_of_the_mean_size": 2.8, "mean_absolute_difference_in_changes_between_members_as_percent_of_their_mean_size": 8.8}, "r²SCAN-D4 against ωB97M-V": {"on_each_member's_sign": {"agree": 21, "disagree": 0}, "on_each_pair's_order": {"agree": 185, "disagree": 2, "too_close_to_tell": 23}, "mean_difference": -0.0933, "mean_absolute_difference_as_percent_of_the_mean_size": 4.1, "mean_absolute_difference_in_changes_between_members_as_percent_of_their_mean_size": 12.3}, "B2GP-PLYP-D3(BJ) against ωB97M-V": {"on_each_member's_sign": {"agree": 21, "disagree": 0}, "on_each_pair's_order": {"agree": 188, "disagree": 0, "too_close_to_tell": 22}, "mean_difference": 0.0857, "mean_absolute_difference_as_percent_of_the_mean_size": 3.2, "mean_absolute_difference_in_changes_between_members_as_percent_of_their_mean_size": 9.2}, "CCSD(T) against ωB97M-V": {"on_each_member's_sign": {"agree": 12, "disagree": 0}, "on_each_pair's_order": {"agree": 63, "disagree": 0, "too_close_to_tell": 3}, "mean_difference": -0.00167, "mean_absolute_difference_as_percent_of_the_mean_size": 1.9, "mean_absolute_difference_in_changes_between_members_as_percent_of_their_mean_size": 5.3}}}, {"quantity": "the threshold at 0 K of dissociative ionisation, in eV", "methods_and_checks": ["A threshold is the least energy that an electron has to bring for the parts at rest, with no barrier or resonance calculated, and a negative one means that the step gives out energy. Single points in PySCF, in a triple-zeta basis with diffuse functions (quadruple zeta for CCSD(T)), on ωB97X-D3(BJ) structures, with a shared spin–orbit shift and, unless the value is vertical, zero-point energy. A member may never have been made. Each ion has the lowest form that any start reached. Other isomers weren't searched for, and may lie lower. The check that follows covers only the members that are marked as within it. On 16 measured thresholds of dissociative ionisation (of halomethanes, three hydrides and three carbonyls), ωB97M-V is off by a mean of 0.25 eV (2.1%), which passes the limit of 3% that was set beforehand, as do its trends."], "members": [{"member": "e⁻ + HfH4 → HfH3⁺ + H + 2 e⁻ (X = H)", "ωB97M-V": 10.7, "PBE0-D3(BJ)": 10.58, "r²SCAN-D4": 10.71, "B2GP-PLYP-D3(BJ)": 10.62, "CCSD(T)": 10.69}, {"member": "e⁻ + HfMe4 → HfMe3⁺ + CH3 + 2 e⁻ (X = Me)", "ωB97M-V": 9.77, "PBE0-D3(BJ)": 9.6, "r²SCAN-D4": 9.5, "B2GP-PLYP-D3(BJ)": 9.68, "CCSD(T)": 9.77}, {"member": "e⁻ + Hf(vinyl)4 → Hf(vinyl)3⁺ + C2H3 + 2 e⁻ (X = vinyl, vinyl)", "ωB97M-V": 9.34, "PBE0-D3(BJ)": 9.23, "r²SCAN-D4": 9.14, "B2GP-PLYP-D3(BJ)": 9.4, "CCSD(T)": 9.4}, {"member": "e⁻ + Hf(SiH3)4 → Hf(SiH3)3⁺ (rearranged) + SiH3 + 2 e⁻ (X = SiH3, silyl)", "note": "Hf(SiH3)3⁺ has 1 new Hf–H contact at a bonding distance (2.06 Å). So this value isn't comparable with an intact ion's.", "ωB97M-V": 9.21, "PBE0-D3(BJ)": 9.15, "r²SCAN-D4": 9.08, "B2GP-PLYP-D3(BJ)": 9.2, "CCSD(T)": 9.28}, {"member": "e⁻ + HfF4 → HfF3⁺ + F + 2 e⁻ (X = F)", "ωB97M-V": 14.93, "PBE0-D3(BJ)": 14.81, "r²SCAN-D4": 14.95, "B2GP-PLYP-D3(BJ)": 14.97, "CCSD(T)": 14.98}, {"member": "e⁻ + HfCl4 → HfCl3⁺ + Cl + 2 e⁻ (X = Cl)", "ωB97M-V": 13.0, "PBE0-D3(BJ)": 12.93, "r²SCAN-D4": 13.02, "B2GP-PLYP-D3(BJ)": 13.01, "CCSD(T)": 13.0}, {"member": "e⁻ + HfBr4 → HfBr3⁺ + Br + 2 e⁻ (X = Br)", "ωB97M-V": 12.05, "PBE0-D3(BJ)": 12.05, "r²SCAN-D4": 12.14, "B2GP-PLYP-D3(BJ)": 12.13, "CCSD(T)": 12.1}, {"member": "e⁻ + HfI4 → HfI3⁺ + I + 2 e⁻ (X = I)", "ωB97M-V": 10.97, "PBE0-D3(BJ)": 10.98, "r²SCAN-D4": 11.0, "B2GP-PLYP-D3(BJ)": 11.06, "CCSD(T)": 10.93}, {"member": "e⁻ + Hf(NCO)4 → Hf(NCO)3⁺ + NCO + 2 e⁻ (X = NCO, isocyanato)", "ωB97M-V": 12.71, "PBE0-D3(BJ)": 12.65, "r²SCAN-D4": 12.63, "B2GP-PLYP-D3(BJ)": 12.89}, {"member": "e⁻ + Hf(NH2)4 → Hf(NH2)3⁺ + NH2 + 2 e⁻ (X = NH2, amido)", "ωB97M-V": 10.39, "PBE0-D3(BJ)": 10.21, "r²SCAN-D4": 10.18, "B2GP-PLYP-D3(BJ)": 10.37, "CCSD(T)": 10.4}, {"member": "e⁻ + Hf(NHMe)4 → Hf(NHMe)3⁺ + NHMe + 2 e⁻ (X = NHMe, methylamido)", "ωB97M-V": 9.73, "PBE0-D3(BJ)": 9.54, "r²SCAN-D4": 9.48, "B2GP-PLYP-D3(BJ)": 9.71}, {"member": "e⁻ + Hf(NMe2)4 → Hf(NMe2)3⁺ + NMe2 + 2 e⁻ (X = NMe2, dimethylamido)", "ωB97M-V": 9.38, "PBE0-D3(BJ)": 9.19, "r²SCAN-D4": 9.09, "B2GP-PLYP-D3(BJ)": 9.36}, {"member": "e⁻ + Hf(NEtMe)4 → Hf(NEtMe)3⁺ (rearranged) + NEtMe + 2 e⁻ (X = NEtMe, ethylmethylamido)", "note": "Hf(NEtMe)3⁺ has 2 new Hf–C contacts at a bonding distance (2.69 Å). So this value isn't comparable with an intact ion's.", "ωB97M-V": 8.98, "PBE0-D3(BJ)": 8.75, "r²SCAN-D4": 8.63, "B2GP-PLYP-D3(BJ)": 8.95}, {"member": "e⁻ + Hf(NEt2)4 → Hf(NEt2)3⁺ (rearranged) + NEt2 + 2 e⁻ (X = NEt2, diethylamido)", "note": "Hf(NEt2)3⁺ has 3 new Hf–C contacts at a bonding distance (2.68, 2.69, 2.73 Å). So this value isn't comparable with an intact ion's.", "ωB97M-V": 8.75, "PBE0-D3(BJ)": 8.52, "r²SCAN-D4": 8.4, "B2GP-PLYP-D3(BJ)": 8.74}, {"member": "e⁻ + Hf(OH)4 → Hf(OH)3⁺ + OH + 2 e⁻ (X = OH, hydroxo)", "ωB97M-V": 12.04, "PBE0-D3(BJ)": 11.89, "r²SCAN-D4": 11.96, "B2GP-PLYP-D3(BJ)": 12.07, "CCSD(T)": 12.1}, {"member": "e⁻ + Hf(OMe)4 → Hf(OMe)3⁺ + OCH3 + 2 e⁻ (X = OMe, methoxo)", "ωB97M-V": 11.02, "PBE0-D3(BJ)": 10.84, "r²SCAN-D4": 10.84, "B2GP-PLYP-D3(BJ)": 11.06, "CCSD(T)": 11.12}, {"member": "e⁻ + Hf(OEt)4 → Hf(OEt)3⁺ + OEt + 2 e⁻ (X = OEt, ethoxo)", "note": "OEt keeps 1 imaginary mode, of up to 64i cm⁻¹, which pushing the atoms that way didn't remove.", "ωB97M-V": 10.87, "PBE0-D3(BJ)": 10.66, "r²SCAN-D4": 10.66, "B2GP-PLYP-D3(BJ)": 10.91}, {"member": "e⁻ + Hf(OiPr)4 → Hf(OiPr)3⁺ + OiPr + 2 e⁻ (X = OiPr, isopropoxo)", "ωB97M-V": 10.88, "PBE0-D3(BJ)": 10.67, "r²SCAN-D4": 10.66, "B2GP-PLYP-D3(BJ)": 10.92}, {"member": "e⁻ + Hf(OtBu)4 → Hf(OtBu)3⁺ + OtBu + 2 e⁻ (X = OtBu, tert-butoxo)", "ωB97M-V": 10.89, "PBE0-D3(BJ)": 10.66, "r²SCAN-D4": 10.63, "B2GP-PLYP-D3(BJ)": 10.92}, {"member": "e⁻ + Hf(SH)4 → Hf(SH)3⁺ + SH + 2 e⁻ (X = SH, sulfanyl)", "ωB97M-V": 11.11, "PBE0-D3(BJ)": 11.03, "r²SCAN-D4": 11.04, "B2GP-PLYP-D3(BJ)": 11.11, "CCSD(T)": 11.09}, {"member": "e⁻ + Hf(SMe)4 → Hf(SMe)3⁺ (rearranged) + SMe + 2 e⁻ (X = SMe, methanethiolato)", "note": "Hf(SMe)3⁺ has 1 new Hf–C contact at a bonding distance (2.62 Å) and 1 new Hf–H contact at a bonding distance (2.23 Å). So this value isn't comparable with an intact ion's.", "ωB97M-V": 10.16, "PBE0-D3(BJ)": 10.13, "r²SCAN-D4": 10.06, "B2GP-PLYP-D3(BJ)": 10.24}], "agreement": {"margin": 0.05, "all methods": {"on_each_member's_sign": {"agree": 21, "disagree": 0}, "on_each_pair's_order": {"agree": 197, "disagree": 2, "too_close_to_tell": 11}}, "PBE0-D3(BJ) against ωB97M-V": {"on_each_member's_sign": {"agree": 21, "disagree": 0}, "on_each_pair's_order": {"agree": 201, "disagree": 0, "too_close_to_tell": 9}, "mean_difference": -0.134, "mean_absolute_difference_as_percent_of_the_mean_size": 1.2, "mean_absolute_difference_in_changes_between_members_as_percent_of_their_mean_size": 5.4}, "r²SCAN-D4 against ωB97M-V": {"on_each_member's_sign": {"agree": 21, "disagree": 0}, "on_each_pair's_order": {"agree": 198, "disagree": 1, "too_close_to_tell": 11}, "mean_difference": -0.147, "mean_absolute_difference_as_percent_of_the_mean_size": 1.5, "mean_absolute_difference_in_changes_between_members_as_percent_of_their_mean_size": 9.1}, "B2GP-PLYP-D3(BJ) against ωB97M-V": {"on_each_member's_sign": {"agree": 21, "disagree": 0}, "on_each_pair's_order": {"agree": 201, "disagree": 0, "too_close_to_tell": 9}, "mean_difference": 0.021, "mean_absolute_difference_as_percent_of_the_mean_size": 0.4, "mean_absolute_difference_in_changes_between_members_as_percent_of_their_mean_size": 4.0}, "CCSD(T) against ωB97M-V": {"on_each_member's_sign": {"agree": 12, "disagree": 0}, "on_each_pair's_order": {"agree": 63, "disagree": 0, "too_close_to_tell": 3}, "mean_difference": 0.0275, "mean_absolute_difference_as_percent_of_the_mean_size": 0.3, "mean_absolute_difference_in_changes_between_members_as_percent_of_their_mean_size": 2.7}}}, {"quantity": "the threshold at 0 K of dissociative attachment, with the electron on what remains, in eV", "methods_and_checks": ["A threshold is the least energy that an electron has to bring for the parts at rest, with no barrier or resonance calculated, and a negative one means that the step gives out energy. Single points in PySCF, in a triple-zeta basis with diffuse functions (quadruple zeta for CCSD(T)), on ωB97X-D3(BJ) structures, with a shared spin–orbit shift and, unless the value is vertical, zero-point energy. A member may never have been made. Each ion has the lowest form that any start reached. Other isomers weren't searched for, and may lie lower. Thresholds of attachment aren't checked against measurements."], "members": [{"member": "e⁻ + HfH4 → HfH3⁻ + H (X = H)", "note": "The triplet of HfH3⁻ lies too close to its singlet to be sure of its spin. In the reference determinant of CCSD(T), HfH3⁻ is a mixture of spins (⟨S²⟩ is 0.38, against 0.00 for a pure singlet), which makes CCSD(T) less sure.", "ωB97M-V": 2.95, "PBE0-D3(BJ)": 2.72, "r²SCAN-D4": 2.66, "B2GP-PLYP-D3(BJ)": 2.82, "CCSD(T)": 2.75}, {"member": "e⁻ + HfMe4 → HfMe3⁻ + CH3 (X = Me)", "ωB97M-V": 3.16, "PBE0-D3(BJ)": 3.05, "r²SCAN-D4": 2.96, "B2GP-PLYP-D3(BJ)": 2.97, "CCSD(T)": 2.82}, {"member": "e⁻ + Hf(vinyl)4 → Hf(vinyl)3⁻ + C2H3 (X = vinyl, vinyl)", "ωB97M-V": 3.48, "PBE0-D3(BJ)": 3.26, "r²SCAN-D4": 3.09, "B2GP-PLYP-D3(BJ)": 3.38, "CCSD(T)": 3.23}, {"member": "e⁻ + Hf(SiH3)4 → Hf(SiH3)3⁻ + SiH3 (X = SiH3, silyl)", "note": "The methods disagree on the spin of Hf(SiH3)3⁻: the triplet is lower in PBE0-D3(BJ) and r²SCAN-D4, by up to 0.09 eV. The relaxed Hf(SiH3)3⁻ is taken as the singlet in every method. In ωB97M-V, Hf(SiH3)3⁻ is a mixture of spins (⟨S²⟩ is 0.43, against 0.00 for a pure singlet), and no energy is corrected for that.", "ωB97M-V": 0.83, "PBE0-D3(BJ)": 0.86, "r²SCAN-D4": 0.78, "B2GP-PLYP-D3(BJ)": 1.0, "CCSD(T)": 0.89}, {"member": "e⁻ + HfF4 → HfF3⁻ + F (X = F)", "ωB97M-V": 5.7, "PBE0-D3(BJ)": 5.64, "r²SCAN-D4": 5.88, "B2GP-PLYP-D3(BJ)": 5.69, "CCSD(T)": 5.63}, {"member": "e⁻ + HfCl4 → HfCl3⁻ + Cl (X = Cl)", "ωB97M-V": 3.89, "PBE0-D3(BJ)": 3.98, "r²SCAN-D4": 4.14, "B2GP-PLYP-D3(BJ)": 3.92, "CCSD(T)": 3.75}, {"member": "e⁻ + HfBr4 → HfBr3⁻ + Br (X = Br)", "ωB97M-V": 3.05, "PBE0-D3(BJ)": 3.28, "r²SCAN-D4": 3.36, "B2GP-PLYP-D3(BJ)": 3.27, "CCSD(T)": 3.0}, {"member": "e⁻ + HfI4 → HfI3⁻ + I (X = I)", "note": "The triplet of HfI3⁻ lies too close to its singlet to be sure of its spin. In ωB97M-V, HfI3⁻ is a mixture of spins (⟨S²⟩ is 0.46, against 0.00 for a pure singlet), and no energy is corrected for that.", "ωB97M-V": 2.06, "PBE0-D3(BJ)": 2.34, "r²SCAN-D4": 2.29, "B2GP-PLYP-D3(BJ)": 2.58, "CCSD(T)": 2.21}, {"member": "e⁻ + Hf(NCO)4 → Hf(NCO)3⁻ + NCO (X = NCO, isocyanato)", "ωB97M-V": 4.09, "PBE0-D3(BJ)": 4.2, "r²SCAN-D4": 4.25, "B2GP-PLYP-D3(BJ)": 4.27}, {"member": "e⁻ + Hf(NH2)4 → Hf(NH2)3⁻ + NH2 (X = NH2, amido)", "ωB97M-V": 4.42, "PBE0-D3(BJ)": 4.26, "r²SCAN-D4": 4.26, "B2GP-PLYP-D3(BJ)": 4.28, "CCSD(T)": 4.12}, {"member": "e⁻ + Hf(NHMe)4 → Hf(NHMe)3⁻ + NHMe (X = NHMe, methylamido)", "ωB97M-V": 4.12, "PBE0-D3(BJ)": 3.95, "r²SCAN-D4": 3.92, "B2GP-PLYP-D3(BJ)": 4.07}, {"member": "e⁻ + Hf(NMe2)4 → Hf(NMe2)3⁻ + NMe2 (X = NMe2, dimethylamido)", "ωB97M-V": 4.04, "PBE0-D3(BJ)": 3.85, "r²SCAN-D4": 3.76, "B2GP-PLYP-D3(BJ)": 3.98}, {"member": "e⁻ + Hf(NEtMe)4 → Hf(NEtMe)3⁻ + NEtMe (X = NEtMe, ethylmethylamido)", "ωB97M-V": 4.1, "PBE0-D3(BJ)": 3.9, "r²SCAN-D4": 3.79, "B2GP-PLYP-D3(BJ)": 4.07}, {"member": "e⁻ + Hf(NEt2)4 → Hf(NEt2)3⁻ + NEt2 (X = NEt2, diethylamido)", "ωB97M-V": 4.12, "PBE0-D3(BJ)": 3.91, "r²SCAN-D4": 3.79, "B2GP-PLYP-D3(BJ)": 4.14}, {"member": "e⁻ + Hf(OH)4 → Hf(OH)3⁻ + OH (X = OH, hydroxo)", "ωB97M-V": 5.22, "PBE0-D3(BJ)": 5.05, "r²SCAN-D4": 5.16, "B2GP-PLYP-D3(BJ)": 5.2, "CCSD(T)": 5.11}, {"member": "e⁻ + Hf(OMe)4 → Hf(OMe)3⁻ + OCH3 (X = OMe, methoxo)", "ωB97M-V": 4.75, "PBE0-D3(BJ)": 4.59, "r²SCAN-D4": 4.63, "B2GP-PLYP-D3(BJ)": 4.79, "CCSD(T)": 4.68}, {"member": "e⁻ + Hf(OEt)4 → Hf(OEt)3⁻ + OEt (X = OEt, ethoxo)", "note": "OEt keeps 1 imaginary mode, of up to 64i cm⁻¹, which pushing the atoms that way didn't remove.", "ωB97M-V": 4.75, "PBE0-D3(BJ)": 4.59, "r²SCAN-D4": 4.6, "B2GP-PLYP-D3(BJ)": 4.81}, {"member": "e⁻ + Hf(OiPr)4 → Hf(OiPr)3⁻ + OiPr (X = OiPr, isopropoxo)", "ωB97M-V": 4.88, "PBE0-D3(BJ)": 4.74, "r²SCAN-D4": 4.73, "B2GP-PLYP-D3(BJ)": 4.94}, {"member": "e⁻ + Hf(OtBu)4 → Hf(OtBu)3⁻ + OtBu (X = OtBu, tert-butoxo)", "ωB97M-V": 4.91, "PBE0-D3(BJ)": 4.77, "r²SCAN-D4": 4.74, "B2GP-PLYP-D3(BJ)": 4.99}, {"member": "e⁻ + Hf(SH)4 → Hf(SH)3⁻ (rearranged) + SH (X = SH, sulfanyl)", "note": "Hf(SH)3⁻ has 1 stretched or broken S–H bond (3.37 Å) and 1 new Hf–H contact at a bonding distance (1.89 Å). So this value isn't comparable with an intact ion's.", "ωB97M-V": 0.59, "PBE0-D3(BJ)": 0.67, "r²SCAN-D4": 0.61, "B2GP-PLYP-D3(BJ)": 0.61, "CCSD(T)": 0.48}, {"member": "e⁻ + Hf(SMe)4 → Hf(SMe)3⁻ + SMe (X = SMe, methanethiolato)", "note": "The methods disagree on the spin of Hf(SMe)3⁻: the triplet is lower in PBE0-D3(BJ) and r²SCAN-D4, by up to 0.06 eV. The relaxed Hf(SMe)3⁻ is taken as the singlet in every method.", "ωB97M-V": 3.24, "PBE0-D3(BJ)": 3.28, "r²SCAN-D4": 3.24, "B2GP-PLYP-D3(BJ)": 3.39}], "agreement": {"margin": 0.05, "all methods": {"on_each_member's_sign": {"agree": 21, "disagree": 0}, "on_each_pair's_order": {"agree": 190, "disagree": 9, "too_close_to_tell": 11}}, "PBE0-D3(BJ) against ωB97M-V": {"on_each_member's_sign": {"agree": 21, "disagree": 0}, "on_each_pair's_order": {"agree": 192, "disagree": 4, "too_close_to_tell": 14}, "mean_difference": -0.0695, "mean_absolute_difference_as_percent_of_the_mean_size": 4.1, "mean_absolute_difference_in_changes_between_members_as_percent_of_their_mean_size": 11.6}, "r²SCAN-D4 against ωB97M-V": {"on_each_member's_sign": {"agree": 21, "disagree": 0}, "on_each_pair's_order": {"agree": 190, "disagree": 8, "too_close_to_tell": 12}, "mean_difference": -0.0814, "mean_absolute_difference_as_percent_of_the_mean_size": 5.1, "mean_absolute_difference_in_changes_between_members_as_percent_of_their_mean_size": 16.4}, "B2GP-PLYP-D3(BJ) against ωB97M-V": {"on_each_member's_sign": {"agree": 21, "disagree": 0}, "on_each_pair's_order": {"agree": 198, "disagree": 1, "too_close_to_tell": 11}, "mean_difference": 0.039, "mean_absolute_difference_as_percent_of_the_mean_size": 2.9, "mean_absolute_difference_in_changes_between_members_as_percent_of_their_mean_size": 11.4}, "CCSD(T) against ωB97M-V": {"on_each_member's_sign": {"agree": 12, "disagree": 0}, "on_each_pair's_order": {"agree": 65, "disagree": 1}, "mean_difference": -0.119, "mean_absolute_difference_as_percent_of_the_mean_size": 4.6, "mean_absolute_difference_in_changes_between_members_as_percent_of_their_mean_size": 8.7}}}]}